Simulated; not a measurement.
{"formula": "La3CoBi", "space_group": "Pm-3m", "property": "magnetic ground state among collinear orders", "method": {"name": "r²SCAN+rVV10", "program": "dft", "known_error": "On metals of V to Ni other than oxides and halides in our tests, it told rightly whether a magnet has a net moment or is an antiferromagnet in 82 of 96, made strong magnets' net moments 14% too large on average, and gave moments to 13 of 22 that have no magnetic order. Its competing phases and elements may have used any of our builds. Put on one zero, their energies agreed within 0.13 meV per atom in nine of ten, but about one magnetic run in fifty ended in another state."}, "notes": ["The moments are spins alone, and a site's is that within a sphere whose radius is about 0.4 of its atom's shortest bond.", "The values leave out spin–orbit coupling.", "r²SCAN puts the magnetic metals Cr, Fe and Co too low in energy beside many of their compounds, so one that has been made can seem unstable, most of all where that element is among its competing phases.", "Plain r²SCAN's moments in the antiferromagnetic metals that we tested were about right where the measured ones are large, but 1 to 2 μB too high where those are about 2 μB or less. Plain r²SCAN also gives moments, small or large, to many metals that have no magnetic order."], "caution": "Some of these results are doubtful; see the notes after them.", "values": {"magnetic_order": "antiferromagnetic", "kind_of_order_is_decided_in_this_method": true, "net_moment_μB_per_formula_unit": 0.0, "site_moments_μB": {"Co": [0.29, -0.29]}, "list_of_orders": [{"order": "the ground state's order (spins opposed in all of the Co–Co pairs at 5.28 Å)", "energy_meV_per_magnetic_atom": -15.5}, {"order": "no moments", "energy_meV_per_magnetic_atom": 0}]}, "structure": {"cell": {"a": 5.28}, "sites": [["La", "3c", 0, 0.5, 0.5], ["Co", "1b", 0.5, 0.5, 0.5], ["Bi", "1a", 0, 0, 0]], "relaxed_in": "r²SCAN+rVV10", "starting_structure": "a calculated one from the Alexandria database"}, "ground_state": {"method": "r²SCAN+rVV10", "program": "dft", "energy_above_hull_meV_per_atom": 65}, "notes_on_the_results": {"notes": ["By their coarse meshes of k-points, the list's energies can be several meV off.", "Another structure of this formula, one built by analogy with a form of La₃CoSb, in space group Pnma, lies 64 meV per atom below the crystal.", "Spins are opposed in all of the Co–Co pairs at 5.28 Å and in none at 7.47 Å. The spins form alternating (111) layers, 3.0 Å apart. DFT often gives a metal weak moments that the real one lacks, so this one's may not be real.", "This is the lowest state found from eight collinear starts. The list's distances and energies, per Co, are from rougher runs with fewer k-points, on the structure relaxed from parallel spins. With the full k-points, and relaxed only where that promised a gain, this state lies 10.2 meV per Co below the state without moments. Relaxing this order promised next to no gain, so its structure is the one to which the parallel start relaxed."]}}